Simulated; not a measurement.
{"formula": "AlP", "crystal": "AlP", "space_group": "F-43m", "property": "how much a point defect lowers the lattice thermal conductivity", "of": {"defect": "Ru on Al's site", "site": "4a (0, 0, 0)", "charge": 1, "unpaired_electrons": 0, "guest's_distance_from_that_site_in_r²SCAN_Å": 0.01, "masses_amu": {"Ru": 101.1, "Al": 27.0}, "1e20_per_cm3_as_percent_of_the_atoms": 0.2}, "series": ["Defects on Al's site in AlP, at a charge of +1, as scatterers of heat", "Ru on Al's site in AlP, at each charge, as a scatterer of heat", "Ru on Al's site in different crystals, at a charge of +1, as a scatterer of heat"], "method": {"programs": "VASP 6.6.1 for the forces, phono3py 4.13 for three-phonon scattering and the Boltzmann equation, FourPhonon 1.3 for four-phonon scattering, and our own scripts for the sum over the three lowest branches, isotope scattering (by Tamura's formula), relaxations, force constants and T-matrix", "steps": ["The defect's spin and starting structure were taken from a separate search of ours in VASP, among several structures. By that search's energies in r²SCAN, set against HSE06's band edges, this is its stable charge for Fermi levels from 0 to 1.26 eV above the valence-band top, in a gap of 2.28 eV.", "It was relaxed in r²SCAN in supercells of 64 and 216 sites, and from r²SCAN's structure in HSE06 and in PBEsol in 64, each at that method's own lattice constants, in a uniform background charge. Since one k-point can distort a defect in the small supercell, r²SCAN relaxed it there with 4 symmetric ones, and the force that one alone then leaves was taken out of the other two methods' relaxations. Its distances and stretching constants are given for the large supercell in r²SCAN, and for the small one in the other two.", "In each of those, force constants were calculated for the guest and its first neighbours, and for any far-moved or spin-bearing atoms and their neighbours, by moves of ±0.02 Å, with symmetry used for equivalent atoms. In r²SCAN's small supercell that was done for the nearest 17 atoms, out to about the second neighbours, and every method takes the outer ones' part from there. HSE06 and PBEsol take the change from the small supercell to the large one from r²SCAN. Further out, to about 11 Å, the change in the force constants comes from the defect's strain and the pure crystal's third-order constants.", "Each phonon's rate of scattering is the T-matrix's, which holds to all orders for one defect in an endless crystal (after Mingo and others, 2010). It's averaged over the defect's orientations, multiplied by the concentration, and added to the phonon's other rates. A rate that is given for a frequency is a weighted mean over the phonons within about 12% of it, each scaled to it as the fourth power (or within about 20% and as the square, for the pure crystal's). So near a sharp resonance it can be far from the rate at that very frequency. Mass and bonds interfere, so their separate parts don't add up to the whole. A resonance here is a frequency at which one scattering channel's phase shift rises through an odd multiple of π/2, where that channel scatters as strongly as it can. It may be sharp or very broad, and is counted only if the shift goes on by at least 0.1π before it falls back. The shifts are found with the crystal's spectrum smoothed over about 0.2% of its highest frequency, so a resonance that needs a sharper feature of that spectrum, such as a flat band's edge, isn't counted. In 200 tests on coarser grids of frequencies and wavevectors, 96% gave the same result within 3%. In the others the lowest resonance moved by up to 60%, or was found on only one grid.", "The pure crystal was relaxed in each method, at 0 K and with no thermal expansion. HSE06's was relaxed in r²SCAN with the hybrid's change in the forces and stress added, as found in a supercell of 64 atoms.", "Its harmonic force constants come from moving each atom by ±0.02 Å, in r²SCAN in a supercell of 216 atoms. HSE06's and PBEsol's are those, plus the method's own difference from r²SCAN in 64 atoms. Each supercell has one k-point, away from Γ, and a cutoff of 420 eV. The dipoles' long-range part has VASP's Born charges in PBEsol, and the electronic permittivity in r²SCAN from our DFT code. It's multiplied by 1.00 in HSE06 and 0.90 in PBEsol, as fitted to their distant force constants.", "Its third- and fourth-order constants were fitted to the forces in small, randomly shaken supercells, in r²SCAN and in PBEsol. HSE06 has no fit of its own. It takes r²SCAN's, with the third order multiplied by 1.00, the ratio of the two methods' cubic forces in one shaken supercell.", "The conductivity is the lattice's alone, with three-phonon, four-phonon and natural isotope scattering, and is a mean over directions unless one is named. Relaxation times were summed over a mesh of 29,791 wavevectors, except in the three lowest branches, which our own script summed over 6,000 distinct ones that crowd towards Γ. There the three- and four-phonon rates are interpolated, with the three-phonon ones near Γ calculated on meshes two and four times as fine. For longer waves than were calculated, both are taken to fall as the square of the frequency. What the full solution of the Boltzmann equation adds to the relaxation times' result was taken from a mesh of 9,261 wavevectors, and the tunnelling between branches was added."], "known_error": "This method missed our pass mark against measurements at 300 K. For 11 impurities that give few free carriers, r²SCAN's added thermal resistivity is typically off by a factor of 1.6, either way, where the mark was 1.5. The worst three are off by 2.5 to 3, and the conductivity itself typically by 22%. Of 21 pairs of their samples that differ clearly, 15 are in the right order. A twelfth impurity gave no result. It's much worse for dopants that give free carriers. For five in Si, 3C-SiC and GaN, the measured added resistivity is typically four times r²SCAN's, and can be far more, probably because the carriers' own scattering is left out. So these values aren't those of a crystal with that many free carriers. The change in the force constants is cut off beyond the nearest atoms, in every method alike. Against r²SCAN's own forces for a frozen sound wave, on ten dopants, that put the bonds' part of the scattering off by about 10% in the middle of the acoustic band, and by a typical factor of 1.5 (2.7 at worst) at the lowest frequencies tested, either way. Against published calculations of 12 defects, r²SCAN's added resistivity is within 40% for nine. For three shallow dopants it's about two to four times smaller than theirs, which we haven't explained."}, "results": {"r²SCAN": {"mean_conductivity_at_300_K_without_free_carriers_W_per_m_K": {"pure": 107, "1e17 per cm³": 107, "1e18 per cm³": 105, "1e19 per cm³": 91.6, "1e20 per cm³": 50.9, "1e21 per cm³": 18.2}, "defects_per_cm3_that_lower_it_by": {"a tenth": 6.1e+18, "half": 8.7e+19}, "with_1e20_defects_per_cm3": {"fall_at_300_K_percent": 53, "added_thermal_resistivity_at_300_K_m_K_per_kW": 10, "conductivity_at_300_K_with_part_of_the_scattering_W_per_m_K": {"the change of mass alone": 52.1, "the change of the bonds alone": 90.3}, "other_conductivities_W_per_m_K": {"at 200 K": {"pure": 195, "with_defects": 71.4}, "at 400 K": {"pure": 73.8, "with_defects": 40.5}, "at 600 K": {"pure": 44.3, "with_defects": 28.9}, "with boundaries that limit free paths to 20 nm, at 300 K": {"pure": 14.5, "with_defects": 10.9}, "with boundaries that limit free paths to 100 nm, at 300 K": {"pure": 37.5, "with_defects": 21.4}, "with boundaries that limit free paths to 1000 nm, at 300 K": {"pure": 76.3, "with_defects": 34.4}}, "below_which_half_of_the_heat_is_carried_by_relaxation_times_at_300_K": {"frequency_THz": {"pure": 3.4}, "free_path_nm": {"pure": 190}}, "mean_scattering_rates_of_phonons_at_300_K_per_ns": {"1 THz": {"by_the_defects": 0.27, "by_their_mass_alone": 0.3, "by_their_bonds_alone": 0.0056, "in_the_pure_crystal": 2.7}, "1.5 THz": {"by_the_defects": 1.7, "by_their_mass_alone": 2.2, "by_their_bonds_alone": 0.034, "in_the_pure_crystal": 5.5}, "2 THz": {"by_the_defects": 8.0, "by_their_mass_alone": 12, "by_their_bonds_alone": 0.19, "in_the_pure_crystal": 6.9}, "3 THz": {"by_the_defects": 140, "by_their_mass_alone": 210, "by_their_bonds_alone": 3.4, "in_the_pure_crystal": 25}, "4 THz": {"by_the_defects": 87, "by_their_mass_alone": 76, "by_their_bonds_alone": 15, "in_the_pure_crystal": 40}, "6 THz": {"by_the_defects": 64, "by_their_mass_alone": 52, "by_their_bonds_alone": 27, "in_the_pure_crystal": 56}}}, "lowest_resonance": "none up to 7.2 THz, below which over 90% of the pure crystal's heat is carried", "the_guest's_neighbours": [{"to": "4 P", "distance_Å": 2.29, "stretching_constant_eV_per_Å2": 9.5}], "Al's_neighbours_in_the_pure_crystal": [{"to": "4 P", "distance_Å": 2.37, "stretching_constant_eV_per_Å2": 6.3}], "principal_stiffnesses_against_moving_that_atom_alone_eV_per_Å2": {"Ru": [18.0, 18.0, 18.0], "Al in the pure crystal": [11.3, 11.3, 11.3]}}, "HSE06": {"mean_conductivity_at_300_K_without_free_carriers_W_per_m_K": {"pure": 107, "1e17 per cm³": 107, "1e18 per cm³": 105, "1e19 per cm³": 90.7, "1e20 per cm³": 50.9, "1e21 per cm³": 18.4}, "defects_per_cm3_that_lower_it_by": {"a tenth": 5.8e+18, "half": 8.7e+19}, "with_1e20_defects_per_cm3": {"fall_at_300_K_percent": 52, "added_thermal_resistivity_at_300_K_m_K_per_kW": 10, "conductivity_at_300_K_with_part_of_the_scattering_W_per_m_K": {"the change of mass alone": 52.1, "the change of the bonds alone": 90.2}, "other_conductivities_W_per_m_K": {"at 200 K": {"pure": 194, "with_defects": 71.6}, "at 400 K": {"pure": 73.2, "with_defects": 40.3}, "at 600 K": {"pure": 44.3, "with_defects": 28.8}, "with boundaries that limit free paths to 20 nm, at 300 K": {"pure": 14.3, "with_defects": 10.8}, "with boundaries that limit free paths to 100 nm, at 300 K": {"pure": 36.7, "with_defects": 21.2}, "with boundaries that limit free paths to 1000 nm, at 300 K": {"pure": 75.0, "with_defects": 34.1}}, "below_which_half_of_the_heat_is_carried_by_relaxation_times_at_300_K": {"frequency_THz": {"pure": 3.2}, "free_path_nm": {"pure": 220}}, "mean_scattering_rates_of_phonons_at_300_K_per_ns": {"1 THz": {"by_the_defects": 0.28, "by_their_mass_alone": 0.31, "by_their_bonds_alone": 0.0044, "in_the_pure_crystal": 2.7}, "1.5 THz": {"by_the_defects": 1.7, "by_their_mass_alone": 2.2, "by_their_bonds_alone": 0.031, "in_the_pure_crystal": 5.5}, "2 THz": {"by_the_defects": 8.5, "by_their_mass_alone": 13, "by_their_bonds_alone": 0.19, "in_the_pure_crystal": 6.8}, "3 THz": {"by_the_defects": 150, "by_their_mass_alone": 200, "by_their_bonds_alone": 4.0, "in_the_pure_crystal": 24}, "4 THz": {"by_the_defects": 84, "by_their_mass_alone": 72, "by_their_bonds_alone": 17, "in_the_pure_crystal": 42}, "6 THz": {"by_the_defects": 61, "by_their_mass_alone": 51, "by_their_bonds_alone": 25, "in_the_pure_crystal": 55}}}, "lowest_resonance": "none up to 7.2 THz, below which over 90% of the pure crystal's heat is carried", "the_guest's_neighbours": [{"to": "4 P", "distance_Å": 2.28, "stretching_constant_eV_per_Å2": 9.7}], "Al's_neighbours_in_the_pure_crystal": [{"to": "4 P", "distance_Å": 2.37, "stretching_constant_eV_per_Å2": 6.5}], "principal_stiffnesses_against_moving_that_atom_alone_eV_per_Å2": {"Ru": [18.2, 18.2, 18.2], "Al in the pure crystal": [11.4, 11.4, 11.4]}}, "PBEsol": {"mean_conductivity_at_300_K_without_free_carriers_W_per_m_K": {"pure": 84.3, "1e17 per cm³": 84.1, "1e18 per cm³": 82.6, "1e19 per cm³": 72.1, "1e20 per cm³": 43.3, "1e21 per cm³": 16.7}, "defects_per_cm3_that_lower_it_by": {"a tenth": 6.1e+18, "half": 1.1e+20}, "with_1e20_defects_per_cm3": {"fall_at_300_K_percent": 49, "added_thermal_resistivity_at_300_K_m_K_per_kW": 11, "conductivity_at_300_K_with_part_of_the_scattering_W_per_m_K": {"the change of mass alone": 44.3, "the change of the bonds alone": 71.2}, "other_conductivities_W_per_m_K": {"at 200 K": {"pure": 153, "with_defects": 62.3}, "at 400 K": {"pure": 57.6, "with_defects": 33.7}, "at 600 K": {"pure": 34.6, "with_defects": 23.5}, "with boundaries that limit free paths to 20 nm, at 300 K": {"pure": 12.0, "with_defects": 9.22}, "with boundaries that limit free paths to 100 nm, at 300 K": {"pure": 28.6, "with_defects": 17.4}, "with boundaries that limit free paths to 1000 nm, at 300 K": {"pure": 57.2, "with_defects": 28.2}}, "below_which_half_of_the_heat_is_carried_by_relaxation_times_at_300_K": {"frequency_THz": {"pure": 2.6}, "free_path_nm": {"pure": 310}}, "mean_scattering_rates_of_phonons_at_300_K_per_ns": {"1 THz": {"by_the_defects": 0.34, "by_their_mass_alone": 0.39, "by_their_bonds_alone": 0.011, "in_the_pure_crystal": 3.0}, "1.5 THz": {"by_the_defects": 2.2, "by_their_mass_alone": 3.1, "by_their_bonds_alone": 0.083, "in_the_pure_crystal": 6.0}, "2 THz": {"by_the_defects": 12, "by_their_mass_alone": 22, "by_their_bonds_alone": 0.56, "in_the_pure_crystal": 7.8}, "3 THz": {"by_the_defects": 130, "by_their_mass_alone": 120, "by_their_bonds_alone": 12, "in_the_pure_crystal": 37}, "4 THz": {"by_the_defects": 66, "by_their_mass_alone": 48, "by_their_bonds_alone": 30, "in_the_pure_crystal": 71}, "6 THz": {"by_the_defects": 61, "by_their_mass_alone": 36, "by_their_bonds_alone": 38, "in_the_pure_crystal": 87}}}, "lowest_resonance": "none up to 6.7 THz, below which over 90% of the pure crystal's heat is carried", "the_guest's_neighbours": [{"to": "4 P", "distance_Å": 2.27, "stretching_constant_eV_per_Å2": 10.0}], "Al's_neighbours_in_the_pure_crystal": [{"to": "4 P", "distance_Å": 2.37, "stretching_constant_eV_per_Å2": 6.3}], "principal_stiffnesses_against_moving_that_atom_alone_eV_per_Å2": {"Ru": [18.3, 18.3, 18.3], "Al in the pure crystal": [10.8, 10.8, 10.8]}}}, "agreement": "At 300 K, 1e20 of these defects per cm³ lower the mean conductivity by 53% in r²SCAN, 52% in HSE06 and 49% in PBEsol. So the methods agree closely on the added resistivity, whose largest value is 1.09 times the smallest. Beside that of the Al that it replaces, the guest's mean stiffness is 60% higher in r²SCAN, 61% higher in HSE06 and 70% higher in PBEsol. In every method the change of mass alone scatters more than that of the bonds. None of them has a resonance in the range that was searched.", "structure": {"host": {"cell_in_Å": {"r²SCAN": {"a": 5.473}, "HSE06": {"a": 5.47}, "PBEsol": {"a": 5.471}}, "sites_in_r²SCAN": [["Al", "4a", 0.0, 0.0, 0.0], ["P", "4c", 0.25, 0.25, 0.25]], "starting_structure": "a measured one from the Crystallography Open Database"}, "the_guest's_place_in_r²SCAN_as_fractions_of_the_cell": [0.001, 0.001, 0.999], "nearby_atoms_in_r²SCAN_in_Å_from_the_guest_with_x_along_a_and_y_in_the_plane_of_a_and_b": [["Ru", 0.0, 0.0, 0.0], ["P", 1.32, 1.32, 1.33], ["P", -1.32, -1.32, 1.32], ["P", -1.33, 1.32, -1.32], ["P", 1.32, -1.33, -1.32], ["Al", 2.74, 2.74, -0.03], ["Al", -2.74, -0.04, -2.74], ["Al", 0.03, 2.74, -2.74], ["Al", 2.74, -0.04, 2.74], ["Al", 2.74, -2.74, 0.04], ["Al", -0.04, -2.74, -2.74], ["Al", 2.74, 0.03, -2.74], ["Al", -2.74, 2.74, 0.04], ["Al", -0.04, 2.74, 2.74], ["Al", -2.74, -2.74, -0.03], ["Al", 0.03, -2.74, 2.74], ["Al", -2.74, 0.03, 2.74]]}, "notes": {"on all the methods": ["These values are for this defect alone, spread at random, with no clusters or precipitates. The higher concentrations may be far more than the crystal can dissolve.", "A charged defect comes with free carriers or with other defects that balance its charge, and their own scattering is left out, as is any heat that carriers conduct. For a shallow dopant, the free carriers can scatter more than the dopant does.", "The charge's pull on the ions is included only within the supercell. In 16 tests in r²SCAN, carrying it on to 11 Å by Coulomb's law typically raised the added resistivity by about 10% (from −4 to +21%), so it's probably a little low here, unless other charges screen that pull. The rates at the lowest frequencies typically rose by half, and at most nearly threefold, while some others fell. In 56 more tests it moved the lowest resonance by over 10% in about a tenth, and at most by a factor of two.", "Spin–orbit coupling is left out.", "In r²SCAN, the added resistivity at 1e20 per cm³ changes by 0.15% without the finest mesh of wavevectors, by relaxation times, and by 0.92% if the second neighbours' own force constants come from the strain alone.", "The pure crystal's own force constants and scattering rates were calculated once beforehand, in 86 core-hours, which the runs below leave out.", "VASP prints its BRMIX warning once in a charged cell's first, rough run, since that starts from neutral atoms' density. That one is harmless."]}, "run_times": ["r²SCAN relaxation in VASP, 2 runs (64 to 216 atoms): 271 to 886 s each on 32 vCPUs (AMD EPYC).", "r²SCAN relaxation in VASP (64 atoms): 65 s on 16 vCPUs (AMD EPYC).", "r²SCAN force constants in VASP (64 atoms): 559 s on 16 vCPUs (AMD EPYC).", "the change in the force constants, and the supercell's stability, 4 runs: 1 to 2 s each on 4 vCPUs (AMD EPYC, Intel Xeon).", "r²SCAN force constants in VASP, 2 runs (216 atoms): 1,142 to 1,387 s each on 32 vCPUs (AMD EPYC).", "the T-matrix, and the Boltzmann equation in phono3py, 3 runs: 312 to 340 s each on 16 vCPUs (Intel Xeon).", "the scattering's phase shifts, for any resonances, 3 runs: 62 to 105 s each on 16 vCPUs (AMD EPYC).", "HSE06 relaxation in VASP (64 atoms): 247 s on 16 vCPUs (Intel Xeon).", "HSE06 force constants in VASP (64 atoms): 1,448 s on 16 vCPUs (AMD EPYC).", "PBEsol relaxation in VASP (64 atoms): 57 s on 16 vCPUs (Intel Xeon).", "PBEsol force constants in VASP (64 atoms): 154 s on 16 vCPUs (Intel Xeon)."]}